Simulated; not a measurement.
{"formula": "TiCoNiGe", "space_group": "F-43m", "property": "relaxed structure and formation energy", "method": {"name": "r²SCAN", "program": "dft", "known_error": "On magnetic metals in our tests, it missed measured formation enthalpies by 0.08 eV per atom and volumes by 2% on average. Its competing phases and elements may have used any of our builds. Put on one zero, their energies agreed within 0.13 meV per atom in nine of ten, but about one magnetic run in fifty ended in another state."}, "notes": ["A learned potential took the relaxation's first steps, and DFT finished it. No distortion of lower symmetry was looked for, except any that an order of spins or orbitals brings, so the crystal may be unstable against one.", "The hull is built from a list of measured and predicted phases of these elements, in the same method. Most of those were relaxed by a learned potential and then loosely by DFT, which in a few left the potential's cell as it was.", "In our tests the cohesive energies of 22 transition metals missed by 0.4 eV per atom on average, and a compound carries its elements' errors in proportion.", "The states at the Fermi level are averaged over about 0.1 eV.", "Our list of phases has no other structure of this formula, so none was compared.", "r²SCAN puts the magnetic metals Cr, Fe and Co too low in energy beside many of their compounds, so one that has been made can seem unstable, most of all where that element is among its competing phases. In our tests, the formation energies of CoSb, Co₂P, Zr₂Co, HfCo₂, FeGe, FeSi and Cr₃Si lay about 0.1 to 0.2 eV per atom above measured ones, but those of Pt's alloys with Cr or Fe (CrPt₃, FePt, FePt₃ and Fe₃Pt) lay about as far below.", "r²SCAN can give a metal moments that are too large, or that the real one lacks, and can choose the wrong order."], "caution": "Some of these results are doubtful; see the notes after them.", "structure": {"cell": {"a": 5.832}, "sites": [["Ti", "4a", 0, 0, 0], ["Co", "4c", 0.25, 0.25, 0.25], ["Ni", "4d", 0.75, 0.75, 0.75], ["Ge", "4b", 0.5, 0.5, 0.5]], "relaxed_in": "r²SCAN", "before_relaxation": {"source": "a calculated one from the Open Quantum Materials Database", "space_group": "F-43m", "cell": {"a": 5.846}, "sites": [["Ti", "4a", 0, 0, 0], ["Co", "4c", 0.25, 0.25, 0.25], ["Ni", "4d", 0.75, 0.75, 0.75], ["Ge", "4b", 0.5, 0.5, 0.5]]}}, "values": {"formation_energy_eV_per_atom": -0.443, "energy_above_hull_meV_per_atom": 119, "cohesive_energy_eV_per_atom": 4.93, "band_gap_eV": 0.0, "states_at_fermi_level_per_eV_per_atom": 0.43, "unenhanced_sommerfeld_coefficient_mJ_per_K2_per_mol_of_atoms": 1.02, "density_g_per_cm3": 7.97, "volume_Å3_per_atom": 12.4, "magnetic_order": "antiferromagnetic", "kind_of_order_is_decided_in_this_method": true, "net_moment_μB_per_formula_unit": 0.0, "dimensions_of_bonding": 3, "is_polar": false, "nearest_neighbours_Å": {"Co–Ge": 2.53, "Ti–Co": 2.53, "Ti–Ni": 2.53}, "neighbours": {"Ti": "4 Co at 2.53 Å, 4 Ni at 2.53 Å and 6 Ge at 2.92 Å", "Co": "4 Ge at 2.53 Å, 4 Ti at 2.53 Å and 6 Ni at 2.92 Å", "Ni": "4 Ti at 2.53 Å, 4 Ge at 2.53 Å and 6 Co at 2.92 Å", "Ge": "4 Co at 2.53 Å, 4 Ni at 2.53 Å and 6 Ti at 2.92 Å"}, "lowest_mixture_of_other_formulas": [{"formula": "TiNiGe", "space_group": "F-43m", "share_of_atoms": 0.75, "formation_energy_eV_per_atom": -0.749, "structure_is_by_analogy": true}, {"formula": "Co", "share_of_atoms": 0.25}], "energy_above_that_mixture_meV_per_atom": 119}, "notes_on_the_results": {"notes": ["The formation energy is relative to ω-Ti (lower in r²SCAN than its usual form), ferromagnetic fcc Co (lower in r²SCAN than its usual form), ferromagnetic fcc Ni and diamond Ge.", "In its magnetic order, a distortion strains the crystal by up to 0.6% and shifts atoms by up to 0.03 Å, which is averaged out in the structure that is given."]}, "run_times": {"relaxation_and_ground_state": ["The learned potential PET-OMat, first guess at the structure, which DFT may not use (4 atoms): 8 s on 4 vCPUs (AMD EPYC).", "r²SCAN single point, 8 runs: from 4 s (4 atoms, 1,024 k-points, light settings) to 36 s (8 atoms, 864 k-points, spin-polarised) on 4 vCPUs (AMD EPYC), summing to 1.8 min.", "r²SCAN single point (16 atoms, 256 k-points, spin-polarised, light settings): 14 s on 16 vCPUs (AMD EPYC).", "r²SCAN relaxation (4 atoms, 9×9×9 k-mesh, spin-polarised, 5 steps): 11 s on 4 vCPUs (AMD EPYC).", "r²SCAN relaxation, 3 runs (spin-polarised): from 10 s (4 atoms, 16×16×16 k-mesh, 4 steps) to 15 s (8 atoms, 392 k-points, 9 steps) on 16 vCPUs (AMD EPYC), summing to 40 s.", "r²SCAN single point with band energies (8 atoms, 864 k-points, bands at 213 k-points, spin-polarised): 20 s on 16 vCPUs (AMD EPYC).", "Together these used 28 vCPU-minutes."]}}